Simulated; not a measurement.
{"material": "amorphous Co₅₄B₂₆Fe₂₀", "nominal_atomic_percent": {"B": 26.0, "Co": 54.0, "Fe": 20.0}, "how_its_cells_were_made": "The learned potential PET-OMat-S 1.0 cooled 4 melts of about 100 atoms (starting temperature 2500 to 2700 K) at 69 to 74 K/ps, with its pressure corrected to DFT's, to 45% of their starting temperature, and then to 300 K in a few ps. VASP, in r²SCAN at one k-point, with collinear spin from a ferromagnetic start, then relaxed each glass's atoms and volume at 0 K. So fast a quench leaves more disorder than a real glass has, and the composition may really crystallise or unmix.", "cell": "Number 4 of 4. One cell's values scatter about the glass's.", "atoms_in_the_cell": {"B": 26, "Co": 54, "Fe": 20}, "structure": {"method": "A learned potential's quench, relaxed in r²SCAN by VASP.", "cubic_cell_side_angstrom": 9.84, "positions_angstrom": {"B": [[1.18, 0.35, 5.96], [2.47, 0.24, 8.66], [6.3, 9.54, 3.88], [5.47, 1.62, 8.85], [2.24, 2.62, 4.0], [9.11, 6.84, 1.81], [5.02, 5.38, 7.49], [0.62, 4.94, 8.19], [9.24, 4.0, 5.33], [9.04, 9.43, 9.82], [0.46, 3.6, 6.9], [7.43, 6.1, 1.47], [1.82, 3.41, 2.38], [1.66, 9.84, 2.16], [7.96, 6.67, 8.29], [1.52, 2.71, 0.54], [4.33, 7.99, 9.7], [4.47, 3.01, 1.93], [2.53, 1.65, 5.62], [1.03, 4.36, 0.09], [9.02, 8.51, 4.69], [6.05, 8.86, 7.1], [7.05, 1.78, 2.7], [6.93, 6.33, 4.7], [3.96, 4.07, 7.03], [4.0, 6.64, 3.62]], "Co": [[2.9, 1.76, 1.99], [6.58, 1.0, 7.18], [4.22, 6.0, 9.22], [7.22, 8.93, 5.5], [8.05, 7.74, 0.28], [8.42, 2.6, 6.55], [8.59, 6.8, 5.71], [0.54, 2.1, 5.16], [8.38, 5.32, 3.16], [2.84, 9.12, 0.67], [6.69, 5.42, 9.25], [4.31, 2.61, 4.8], [8.45, 4.83, 7.47], [8.39, 0.53, 3.76], [0.63, 1.66, 2.76], [4.93, 0.05, 5.53], [6.58, 6.37, 6.76], [3.13, 8.06, 4.99], [2.15, 7.95, 2.79], [5.82, 7.39, 1.18], [2.38, 3.71, 5.81], [6.05, 7.71, 8.72], [0.59, 5.47, 6.05], [2.85, 9.67, 6.65], [9.06, 0.31, 6.12], [5.43, 7.59, 4.8], [7.2, 2.86, 8.81], [1.92, 6.0, 9.46], [9.77, 3.66, 1.63], [8.11, 8.59, 7.72], [6.91, 0.11, 9.4], [4.85, 3.67, 8.96], [5.82, 5.85, 3.11], [5.1, 1.16, 3.03], [0.12, 6.91, 7.98], [3.01, 4.11, 0.86], [0.7, 7.86, 0.44], [9.67, 3.1, 8.97], [6.95, 9.65, 1.9], [6.0, 3.49, 3.23], [8.49, 2.9, 3.65], [9.17, 5.57, 0.1], [0.82, 9.46, 4.15], [2.33, 3.73, 8.37], [6.04, 3.57, 6.85], [0.97, 7.96, 6.02], [5.3, 4.74, 1.2], [0.94, 0.8, 0.26], [0.78, 4.21, 3.89], [3.46, 4.43, 3.24], [6.0, 2.17, 0.96], [4.54, 9.66, 8.32], [0.17, 7.01, 3.72], [7.25, 4.44, 5.14]], "Fe": [[9.47, 9.07, 2.11], [2.55, 7.96, 8.43], [2.21, 6.02, 4.52], [6.63, 1.78, 4.96], [3.0, 0.43, 3.98], [1.18, 5.69, 1.95], [3.4, 1.82, 9.55], [3.53, 6.59, 1.54], [4.73, 5.25, 5.29], [4.06, 1.98, 7.14], [7.56, 7.74, 3.2], [7.56, 3.92, 1.24], [4.91, 0.11, 0.8], [4.61, 8.61, 2.85], [2.65, 5.87, 7.07], [1.37, 1.75, 7.55], [8.78, 1.08, 8.39], [8.56, 1.54, 1.13], [0.62, 9.25, 8.06], [4.41, 7.52, 6.97]]}}, "density": {"method": "The volume that VASP's r²SCAN gave after the learned potential's quench.", "known_error": "Against 31 measured amorphous metals it was 3% high on average, and its root-mean-square error in a change was 9%.", "g_per_cm3": 7.98}}